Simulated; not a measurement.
{"material": "amorphous B₇₁Si₁₂H₉C₈ at 2.463 g/cm³", "family": "covalent amorphous films", "design": {"base": "B", "second": "H", "second_percent": 9, "third": "Si", "third_percent": 12, "fourth": "C", "fourth_percent": 8, "packing": 103}, "nominal_atomic_percent": {"B": 71.0, "C": 8.0, "H": 9.0, "Si": 12.0}, "method": "One cell of this glass, which learned potentials quenched from the melt and DFT then relaxed. One cell's values scatter about the glass's. Springs hindered gas molecules from forming while it was hot, and where there is Si they also hinder any O from bonding to C or H. The density is an input. So fast a quench leaves far more dangling bonds than a real film has, and the composition may really crystallise or unmix. VASP then calculated the cells in r²SCAN+rVV10 at one k-point, without spin. A cell counts as relaxed if no force is over 0.15 eV/Å. A learned potential proposes how the ions follow a strain or a field, and directions in which it slides are pinned. That can leave one cell's modulus a fifth too high. The moduli are Voigt's averages, an upper bound. Neighbours are counted within 0.4 Å of the sum of their covalent radii but not across four-membered rings, and their means are over the atoms other than hydrogen. The mean bond length averages each kind of bond's median, and leaves out bonds to hydrogen. The formation energy is from the elements' crystals and molecules, whose runs had their own cutoff and k-meshes, with no correction. The electrons' responses are plain r²SCAN's. The spectrum is of independent electrons on a finer mesh, with the empty bands raised by HSE06's shift. The index is at 633 nm, from ε∞ in a finite field, with that spectrum's dispersion. A defect's absorption can pull a cell's index below √ε∞.", "check_against_measurements": {"summary": "Against measurements on deposited films, at their measured densities, this method's mean error, and its root-mean-square error in a change, were: Young's modulus 15% high and 31% (9 cases, and 4 with no value); index 31% high and 76% (10 cases, and 7 with no value); dielectric constant κ 4% low and 23% (13 cases, and 1 with no value). Over amorphous materials of all sorts, they were 1% high and 2% for 50 bond lengths, and 1% high and 13% for 53 coordination numbers. The index did no better than predicting no change. No formation energy or thermal conductivity was compared.", "properties": {"Young's modulus": {"bar": "missed, with an error in a change of 31%, against a bar of 22% and 143% for predicting no change", "least_change_taken_as_resolved": "37%"}, "dielectric constant κ": {"bar": "missed, with an error in a change of 23%, against a bar of 15% and 40% for predicting no change", "least_change_taken_as_resolved": "27%"}, "mean bond length": {"bar": "missed, with an error in a change of 2.7% among films, against a bar of 2% and 22% for predicting no change", "least_change_taken_as_resolved": "4%"}, "mean coordination number": {"bar": "missed, with an error in a change of 13% (15% among films), against a bar of 10% and 69% for predicting no change", "least_change_taken_as_resolved": "17%"}}, "failed": {"refractive index": "an error in a change of 76%, against a bar of 3.5% and 18% for predicting no change"}}, "atoms_in_the_cell": {"B": 76, "C": 8, "H": 10, "Si": 13}, "density_g_per_cm3": 2.463, "youngs_modulus_gpa": 298.797, "mean_coordination": 5.505, "mean_bond_length_angstrom": 1.811, "formation_energy_ev_per_atom": 0.197, "pressure_gpa": 4.442, "bulk_modulus_gpa": 168.441, "shear_modulus_gpa": 124.049, "hse06_gap_between_levels_at_gamma_ev": 0.653, "failures": ["It gave no response to a field. Its ε∞ was very uneven or far too large, as a level in the gap can make it, and is left out."], "structure_from_the_learned_potential": {"cubic_cell_side_angstrom": 9.552, "positions_angstrom": {"B": [[8.503, 2.711, 5.428], [1.016, 8.429, 4.781], [4.278, 4.188, 1.795], [6.483, 8.783, 4.769], [1.501, 4.76, 9.49], [6.818, 6.631, 5.837], [6.462, 0.237, 3.409], [8.987, 5.94, 7.278], [5.766, 3.789, 2.549], [5.292, 0.63, 1.029], [3.736, 6.023, 1.254], [2.917, 5.7, 9.253], [7.218, 4.621, 2.108], [1.33, 1.699, 4.431], [1.002, 0.725, 8.738], [7.265, 5.42, 7.064], [2.448, 7.802, 4.176], [4.245, 5.381, 5.143], [3.866, 0.567, 3.187], [0.435, 4.855, 8.241], [6.403, 1.685, 0.197], [9.384, 2.407, 6.782], [5.871, 6.534, 7.312], [4.354, 5.785, 6.816], [9.37, 5.591, 5.499], [1.095, 4.522, 5.349], [2.421, 8.692, 5.745], [4.843, 8.489, 0.354], [1.973, 5.847, 1.137], [1.043, 5.477, 6.746], [7.765, 7.726, 1.331], [7.321, 1.205, 8.382], [2.421, 0.301, 2.117], [5.318, 9.154, 6.938], [4.186, 8.817, 8.188], [9.273, 3.303, 8.233], [3.811, 8.887, 4.623], [0.259, 0.649, 7.08], [1.316, 8.769, 3.03], [2.759, 3.238, 2.069], [4.451, 1.142, 7.798], [2.794, 5.0, 2.393], [5.755, 3.4, 4.292], [6.495, 4.908, 3.615], [6.151, 2.116, 3.069], [2.023, 0.536, 7.207], [7.267, 2.902, 1.968], [6.918, 8.289, 2.725], [5.725, 8.002, 8.256], [5.162, 6.849, 5.686], [0.626, 2.883, 5.322], [1.564, 8.613, 8.794], [2.703, 8.478, 7.436], [3.998, 4.082, 6.477], [2.315, 0.17, 0.4], [2.903, 3.89, 8.822], [3.371, 8.455, 2.816], [5.871, 2.285, 8.212], [4.242, 4.71, 0.137], [5.667, 6.223, 4.162], [4.723, 1.898, 9.506], [1.27, 3.627, 6.928], [0.55, 2.194, 9.478], [1.895, 3.133, 0.479], [3.714, 3.085, 0.558], [8.977, 1.626, 8.267], [1.068, 1.045, 2.866], [5.541, 7.258, 2.76], [8.283, 4.88, 8.475], [6.188, 1.13, 6.958], [9.168, 4.073, 4.568], [3.931, 0.385, 9.476], [2.576, 1.827, 3.073], [1.354, 4.295, 1.634], [1.189, 0.377, 5.591], [0.288, 0.297, 4.152]], "C": [[7.627, 7.877, 5.352], [4.423, 3.741, 5.027], [5.085, 8.477, 5.464], [2.825, 3.269, 7.298], [4.385, 7.504, 1.701], [6.886, 9.251, 7.716], [5.288, 0.876, 2.605], [3.137, 1.74, 7.074]], "H": [[7.139, 2.619, 0.704], [2.252, 8.374, 0.313], [8.661, 0.358, 4.127], [8.953, 7.21, 7.531], [5.427, 4.856, 9.246], [3.606, 3.33, 4.418], [2.024, 4.458, 4.58], [8.305, 0.593, 1.526], [0.571, 7.962, 8.925], [1.26, 6.835, 1.321]], "Si": [[3.112, 1.204, 5.172], [6.905, 1.682, 5.055], [7.335, 4.309, 5.372], [9.076, 4.066, 2.575], [2.626, 6.547, 7.514], [7.718, 5.804, 0.69], [2.742, 5.872, 4.09], [9.094, 7.174, 4.471], [5.713, 4.314, 7.716], [9.271, 1.719, 1.628], [6.885, 9.077, 0.187], [9.494, 7.525, 2.224], [8.42, 8.701, 6.795]]}}, "structure_relaxed_by_dft": {"cubic_cell_side_angstrom": 9.552, "positions_angstrom": {"B": [[8.479, 2.681, 5.375], [1.021, 8.388, 4.765], [4.253, 4.213, 1.811], [6.476, 8.709, 4.658], [1.491, 4.749, 9.514], [6.825, 6.682, 5.853], [6.491, 0.27, 3.358], [9.005, 5.957, 7.288], [5.723, 3.807, 2.571], [5.295, 0.644, 1.019], [3.717, 6.043, 1.287], [2.902, 5.704, 9.264], [7.192, 4.631, 2.094], [1.31, 1.678, 4.437], [1.008, 0.787, 8.789], [7.304, 5.445, 7.057], [2.466, 7.796, 4.172], [4.301, 5.324, 5.133], [3.866, 0.572, 3.18], [0.421, 4.83, 8.273], [6.427, 1.72, 0.198], [9.358, 2.401, 6.768], [5.897, 6.546, 7.309], [4.388, 5.724, 6.818], [9.343, 5.568, 5.527], [1.082, 4.484, 5.371], [2.427, 8.716, 5.745], [4.858, 8.481, 0.362], [1.959, 5.855, 1.144], [1.036, 5.454, 6.748], [7.8, 7.764, 1.313], [7.316, 1.2, 8.367], [2.416, 0.296, 2.132], [5.316, 9.135, 6.914], [4.215, 8.805, 8.2], [9.342, 3.279, 8.204], [3.816, 8.913, 4.631], [0.246, 0.636, 7.073], [1.326, 8.762, 3.035], [2.741, 3.237, 2.094], [4.45, 1.121, 7.808], [2.749, 5.002, 2.421], [5.754, 3.366, 4.278], [6.475, 4.892, 3.628], [6.119, 2.135, 3.035], [2.027, 0.403, 7.196], [7.261, 2.908, 1.954], [6.84, 8.329, 2.711], [5.751, 7.998, 8.253], [5.179, 6.837, 5.683], [0.608, 2.872, 5.313], [1.62, 8.746, 8.742], [2.757, 8.416, 7.425], [3.976, 4.02, 6.483], [2.36, 0.188, 0.437], [2.902, 3.885, 8.836], [3.396, 8.465, 2.824], [5.867, 2.295, 8.199], [4.231, 4.714, 0.158], [5.599, 6.181, 4.149], [4.73, 1.912, 9.511], [1.269, 3.611, 6.915], [0.488, 2.197, 9.497], [1.893, 3.123, 0.487], [3.716, 3.09, 0.579], [8.967, 1.638, 8.235], [1.048, 1.048, 2.868], [5.528, 7.26, 2.839], [8.26, 4.966, 8.485], [6.175, 1.123, 6.949], [9.185, 4.05, 4.543], [3.947, 0.394, 9.463], [2.564, 1.834, 3.084], [1.329, 4.298, 1.645], [1.147, 0.329, 5.601], [0.293, 0.274, 4.155]], "C": [[7.643, 7.884, 5.295], [4.441, 3.632, 5.08], [5.099, 8.487, 5.442], [2.807, 3.246, 7.318], [4.38, 7.523, 1.714], [6.876, 9.251, 7.705], [5.28, 0.882, 2.58], [3.128, 1.685, 7.082]], "H": [[7.149, 2.702, 0.644], [2.223, 8.42, 0.29], [8.669, 0.301, 4.143], [8.983, 7.265, 7.522], [5.428, 4.877, 9.31], [3.618, 3.213, 4.478], [2.032, 4.48, 4.624], [8.273, 0.598, 1.562], [0.586, 8.138, 8.832], [1.206, 6.841, 1.26]], "Si": [[3.095, 1.219, 5.205], [6.887, 1.628, 5.032], [7.344, 4.337, 5.357], [9.069, 4.154, 2.579], [2.662, 6.487, 7.494], [7.663, 5.83, 0.695], [2.796, 5.886, 4.111], [9.119, 7.14, 4.483], [5.756, 4.334, 7.744], [9.214, 1.743, 1.67], [6.914, 9.089, 0.194], [9.497, 7.559, 2.243], [8.398, 8.717, 6.746]]}}, "run_times": ["melt and quenches on learned NEPs in LAMMPS, and an anneal on PET-MAD-S 1.6, 6 runs (106 to 110 atoms): 5,676 to 5,996 s each on 4 vCPUs (AMD EPYC).", "r²SCAN+rVV10 relaxation in VASP, 6 runs (106 to 110 atoms): 427 to 2,047 s each on 16 vCPUs (AMD EPYC, Intel Xeon).", "r²SCAN response to a field in VASP, 2 runs (107 to 110 atoms): 942 to 988 s each on 16 vCPUs (AMD EPYC, Intel Xeon).", "r²SCAN+rVV10 force constants in VASP, 2 runs (107 to 110 atoms): 498 to 1,041 s each on 16 vCPUs (AMD EPYC, Intel Xeon).", "r²SCAN+rVV10 elastic constants in VASP, 6 runs (106 to 110 atoms): 527 to 1,629 s each on 16 vCPUs (AMD EPYC, Intel Xeon).", "HSE06 levels in VASP, 4 runs (107 to 110 atoms): 55 to 61 s each on 16 vCPUs (AMD EPYC, Intel Xeon).", "r²SCAN optical spectrum in VASP, 4 runs (107 to 110 atoms): 173 to 291 s each on 16 vCPUs (AMD EPYC).", "r²SCAN response to a field in VASP, with no result, 2 runs: 1,541 to 3,025 s each on 16 vCPUs (AMD EPYC, Intel Xeon)."]}